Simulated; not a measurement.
{"formula": "CaSO4", "space_group": "Cmcm", "property": "point defect", "of": {"defect": "interstitial Ca"}, "method": {"name": "r²SCAN supercell at one k-point, searched from several starting structures in PBEsol, corrected for its size, and set against HSE06's band edges", "program": "VASP 6.6.1, with our DFT code for the band edges and the permittivity, and pydefect 0.10.1 for the correction", "known_error": "This sort of defect wasn't checked systematically, but donors' levels deeper than 0.1 eV were 0.4 eV from measured ones on average, and anion vacancies' 0.6 eV; formation energies were 0.5 eV off for Schottky and Frenkel pairs, nearly all in halides, and a like calculation of neutral oxygen vacancies was 0.8 eV off."}, "notes": ["Charges from +2 to −2 were calculated, in a supercell of 72 atoms whose images lie 9.9 Å apart. There, at one mean-value k-point, away from Γ, VASP relaxed ten defect structures with PBEsol, and then, with r²SCAN, the best at each charge that the defect held. A relaxation stops, often at its first step in the second functional, once it is predicted to gain under 4 meV more in the first or 8 meV in the second, and that gain is counted. One that runs out of steps may have up to 50 meV left. The size correction (after Kumagai and Oba) uses a static permittivity of 5.8 to 7.3 by axis.", "Only its likeliest places were calculated, so a lower one may have been missed. Only the nearest neighbours are listed, so longer bonds may be left out.", "The remaining notes are on the crystal's structure and ground state.", "The gap in r²SCAN is typically 20 to 30% too narrow, by our tests."], "caution": "Some of these results are doubtful; see the notes after them.", "values": {"stable_charges": null, "transition_levels": null, "formation_energy_with_fermi_level_at_valence_band_top_eV": null, "formation_energy_with_fermi_level_in_mid_gap_eV": null}, "structure": {"cell": {"a": 7.005, "b": 6.203, "c": 7.011}, "sites": [["Ca", "4c", 0, 0.1495, 0.25], ["S", "4c", 0, 0.6531, 0.25], ["O", "8f", 0, 0.2036, 0.5813], ["O", "8g", 0.1702, 0.512, 0.25]], "relaxed_in": "r²SCAN", "starting_structure": "a measured one from the Crystallography Open Database"}, "ground_state": {"method": "r²SCAN", "program": "our DFT code", "energy_above_hull_meV_per_atom": 0, "magnetic_order": "none"}, "notes_on_the_results": {"notes": ["The band edges are HSE06's, by our DFT code, 8.1 eV apart. Aligned by the mean electrostatic potential, HSE06's valence-band top lies 0.83 eV below r²SCAN's, and its conduction-band bottom 0.36 eV above r²SCAN's, whose gap is 6.90 eV with the supercell's settings. Unless it is said below, a deep level stays put while those edges move, so its depth changes by that edge's shift.", "The defect's levels aren't settled, since at a charge of −2 the whole cell rearranged. Started from the same rearrangement, the perfect supercell gains nothing that matters in PBEsol, so the rearrangement is the defect's own, and reaches too far for this cell.", "The study goes on without counting those runs of the defect, so none of the numbers below is settled. That leaves no calculated state at a charge of −2, though one there may be stable. It may lie far lower, so any formation energy below may be far too high, and any charge beyond those that were calculated is a guess. As the Fermi level rises through the gap, the defect's charge goes from +2 to 0, then −1. (+2/0) lies 4.43 eV above the valence-band top and 3.67 eV below the conduction-band bottom. It takes more than one electron at once (negative U), and there the charge +1 lies 0.98 eV higher. (0/−1) lies 6.52 eV above the valence-band top and 1.57 eV below the conduction-band bottom.", "At a charge of +2, it has 7 O at 2.23 to 2.49 Å, and one Ca atom has moved 0.8 Å away from it. At a charge of 0, it has 6 O at 2.09 to 2.51 Å, and one O atom has moved 1.3 Å away from it. At a charge of −1, with one unpaired electron and 67% of the atoms' spin on one S and one O, it has 5 O at 2.10 to 2.44 Å, and one O atom has moved 1.3 Å away from it.", "Formation energy, not settled: 4.49 eV with the Fermi level in mid-gap (−3.61 eV at the valence-band top and 3.67 eV at the conduction-band bottom), under the conditions of growth that favour the defect most, with a chemical potential, counted from the element at 0 K, of −4.08 eV for Ca, in equilibrium with solid CaO from the Materials Project and solid CaS from the Materials Project. Under the conditions that favour it least, it costs 4.32 eV more. Where the energy is below zero, the defect would form until it had moved the Fermi level.", "At a charge of −1 the defect can capture a hole from the valence-band top, which frees 6.52 eV. Its luminescence isn't settled, since its levels aren't, so these numbers are only for information. The atoms then move, by 6.9 amu^½ Å in mass-weighted distance, and give 3.31 eV to phonons, so the emission peaks at 3.21 eV. Of that relaxation, 0.40 eV is the correction for the cell's size, mostly for the ions' polarisation beyond it. The motion and its forces are only those within the cell. By the forces that set off that motion, the phonons' mean energy is 36 meV, and so the Huang–Rhys factor is 91. That makes the band 0.82 eV wide at half its height in the cold, and 1.05 eV at 300 K. The two states' parabolas cross 0.78 eV up, which is the classical barrier to capture without light. Any error in HSE06's gap passes into these energies.", "At a charge of −2 at least one starting structure didn't settle, or rearranged the whole cell, and is left out. At a charge of −1 the defect has more electrons than its kind usually holds. The extra electrons may be trapped on the host's atoms beside it, and no run shows whether they would be lower if trapped far away.", "These further numbers aren't settled. A state at a charge of −2 isn't counted, since the whole cell rearranged. If it is counted, then by r²SCAN's own states, at +2, +1, 0, −1 and −2, (0/−2) lies 2.20 eV below the conduction-band bottom."]}, "run_times": {"this_property": ["Our DFT code, r²SCAN single point (12 atoms, 72 k-points): 7 s on 4 vCPUs (AMD EPYC).", "Our DFT code, HSE06 single point (12 atoms, 32 k-points): 12 s on 16 vCPUs (AMD EPYC).", "Our DFT code, r²SCAN single point with band energies (12 atoms, 108 k-points, bands at 4 k-points): 8 s on 4 vCPUs (AMD EPYC).", "Our DFT code, r²SCAN DFPT Γ-point phonons, permittivity and Born charges with their ground state (12 atoms, 72 k-points, further k-points of its own for the field's response): 16 s on 16 vCPUs (AMD EPYC).", "pydefect, finite-size charge corrections, 13 runs: 2 to 3 s each on 4 vCPUs, summing to 33 s.", "Its runs, timed or not, include those on the perfect crystal, and any on an element, but not those behind its hull of competing phases."]}}